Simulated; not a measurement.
{"formula": "C13H16FNO", "space_group": "P2_1", "property": "orbital make-up of the electronic states", "method": {"name": "r²SCAN+rVV10, with Löwdin's projections of the states", "program": "our DFT code", "known_error": "In our tests on 61 crystals, our DFT code and VASP agreed within 0.05 eV on a centre and 1 point on a share nine times in ten, but another choice of orbitals often changes a share by 10 to 60% of itself, and typically moves a centre by 0.1 eV, or by 0.3 for an early metal's d and 0.7 for a metal's p."}, "notes": ["Our DFT code projects the states on free atoms' orbitals, made orthogonal by Löwdin's method, and our own script averages over energy, so counts and shares are approximate.", "A shell's centre is the mean energy of the middle 80% of its filled states, over all its element's atoms, and its marks are the means around their 10% and 90% points. Its count includes its share of the bonds, so a formally empty shell has one too.", "What a shell has below the lowest energy that is counted, as in the 2s bands of N, O and F, is left out, so its count can be short.", "Energies are from the valence-band top, and states are counted down to −12 eV. A shell may have gaps between its marks, so its centre is a mean and needn't be a level. Weight in a distant band can pull a mark far out, and the centre too.", "The shares of the highest filled and the lowest empty state are means over any states that are degenerate with them. Those within 0.3 eV can differ, since a flatter band nearby can outweigh that state.", "The rest of the states lies in shells that aren't named, such as most elements' outer s, or in no orbital, as between the atoms.", "The remaining notes are on the crystal's structure and ground state.", "In a crystal of molecules, the gap in r²SCAN+rVV10 was typically 35 to 45% narrower than by G₀W₀ in our tests."], "values": {"filled_shells": {"C 2p": {"electrons_per_atom": 2.8, "centre_eV": -4.28, "lower_mark_eV": -8.8, "upper_mark_eV": -1.0}, "H 1s": {"electrons_per_atom": 0.7, "centre_eV": -4.66, "lower_mark_eV": -9.3, "upper_mark_eV": -1.7}, "O 2p": {"electrons_per_atom": 4.7, "centre_eV": -2.3, "lower_mark_eV": -5.9, "upper_mark_eV": -0.2}, "N 2p": {"electrons_per_atom": 3.8, "centre_eV": -4.76, "lower_mark_eV": -9.5, "upper_mark_eV": -0.1}, "F 2p": {"electrons_per_atom": 5.3, "centre_eV": -5.74, "lower_mark_eV": -9.1, "upper_mark_eV": -2.9}}, "shares_within_0.3_eV_of_the_valence_band_top_percent": {"O 2p": 37, "N 2p": 29, "C 2p": 27, "H 1s": 3, "F 2p": 1, "the rest": 3}, "shares_within_0.3_eV_of_the_conduction_band_bottom_percent": {"C 2p": 80, "O 2p": 7, "N 2p": 6, "F 2p": 1, "H 1s": 1, "the rest": 5}, "shares_of_the_highest_filled_state_percent": {"N 2p": 46, "C 2p": 29, "O 2p": 19, "H 1s": 4, "the rest": 2}, "shares_of_the_lowest_empty_state_percent": {"C 2p": 82, "O 2p": 7, "N 2p": 5, "H 1s": 1, "F 2p": 1, "the rest": 5}}, "structure": {"cell": {"a": 5.119, "b": 6.424, "c": 16.325, "beta": 90.86}, "sites": [["C", "2a", 0.0172, 0, 0.2226], ["C", "2a", 0.0365, 0.6738, 0.8363], ["C", "2a", 0.0967, 0.5151, 0.1151], ["C", "2a", 0.115, 0.0193, 0.9395], ["C", "2a", 0.1347, 0.3432, 0.1652], ["C", "2a", 0.161, 0.1328, 0.543], ["C", "2a", 0.1605, 0.2228, 0.6927], ["C", "2a", 0.1878, 0.3076, 0.6058], ["C", "2a", 0.2435, 0.6832, 0.8924], ["C", "2a", 0.2854, 0.8511, 0.9439], ["C", "2a", 0.3298, 0.8756, 0.6478], ["C", "2a", 0.3546, 0.957, 0.5604], ["C", "2a", 0.3595, 0.0519, 0.7099], ["H", "2a", 0.0365, 0.6593, 0.3008], ["H", "2a", 0.0379, 0.5697, 0.4549], ["H", "2a", 0.0404, 0.4281, 0.5951], ["H", "2a", 0.1472, 0.1525, 0.9791], ["H", "2a", 0.1369, 0.8031, 0.6545], ["H", "2a", 0.1863, 0.194, 0.481], ["H", "2a", 0.2308, 0.6456, 0.1191], ["H", "2a", 0.2978, 0.3356, 0.208], ["H", "2a", 0.3258, 0.8305, 0.5163], ["H", "2a", 0.3348, -0.0047, 0.7724], ["H", "2a", 0.3731, 0.4306, 0.7693], ["H", "2a", 0.3802, 0.3817, 0.6011], ["H", "2a", 0.4492, 0.8486, 0.9864], ["H", "2a", 0.4447, 0.62, 0.2935], ["H", "2a", 0.4742, 0.7535, 0.6603], ["H", "2a", 0.4463, 0.5153, 0.4482], ["O", "2a", 0.2426, 0.9689, 0.2485], ["N", "2a", 0.1881, 0.3872, 0.7534], ["F", "2a", 0.411, 0.5212, 0.8994]], "relaxed_in": "r²SCAN+rVV10", "starting_structure": "a measured one from the Crystallography Open Database"}, "ground_state": {"method": "r²SCAN+rVV10", "program": "our DFT code", "energy_above_hull_meV_per_atom": 151, "magnetic_order": "none"}, "run_times": {"this_property": ["Our DFT code, r²SCAN+rVV10 single point with density of states (64 atoms, 60 k-points, 396-point k-mesh for the density of states): 2.4 min on 16 vCPUs (AMD EPYC)."]}}